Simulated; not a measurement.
{"formula": "Y4C2Bi", "space_group": "Cmcm", "property": "Bader charges", "method": {"name": "r²SCAN, with Bader's analysis of the density", "program": "our DFT code", "known_error": "In our tests on over 100 crystals, our DFT code's and VASP's mean charges of an element differed by 0.01 e in the median, and by about 0.3 e at most, in perchlorates, where our DFT code's match a calculation with all the electrons."}, "notes": ["Sites are numbered by element in the order of the structure's list, and are given only where an element's atoms differ by 0.05 e or more.", "A Bader charge is not an oxidation state: in a salt it's usually smaller, and in an alloy it also counts how the atoms share the space.", "Our own script averages the atoms' charges, and gives any maximum of the density on a bond between two like atoms of a non-metal or metalloid to those atoms.", "Electrons between the atoms, as in an electride, count as an atom's unless the density has a maximum there.", "The values leave out spin–orbit coupling."], "structure": {"cell": {"a": 3.85, "b": 12.421, "c": 12.932}, "sites": [["Y", "4a", 0, 0, 0], ["Y", "4c", 0, 0.4162, 0.25], ["Y", "8f", 0, 0.2597, 0.6014], ["C", "8f", 0, 0.3633, 0.0582], ["Bi", "4c", 0, 0.1102, 0.25]], "relaxed_in": "r²SCAN", "starting_structure": "a calculated one from the Alexandria database"}, "values": {"mean_charges_e": {"Y": 1.64, "C": -2.31, "Bi": -1.81}, "charges_of_unlike_sites_e": {"Y1": 1.85, "Y2": 1.43, "Y3": 1.63}, "mean_basin_volumes_Å3": {"Y": 16.8, "C": 22.5, "Bi": 41.4}, "electrons_outside_the_atoms_per_formula_unit": null}, "ground_state": {"method": "r²SCAN", "program": "our DFT code", "energy_above_hull_meV_per_atom": 4, "magnetic_order": "antiferromagnetic"}, "notes_on_the_results": {"notes": ["The density has maxima away from the nuclei, whose electrons belong to no atom.", "Some maxima of the density away from the nuclei are so faint that a small change of the density could remove them, so we give no value for the electrons outside the atoms. Summed over a formula unit's atoms, the charges equal the number of those electrons, so the mean charges share that doubt.", "The remaining notes are on the crystal's structure and ground state.", "Each spin is spread over several atoms or lies between them. The spin density's absolute value adds up to 0.84 μB per formula unit, and the moments within atomic spheres, without their signs, to 0.17. The state that counts as parallel spins has a net moment of 1.04 μB per formula unit. DFT often gives a metal weak moments that the real one lacks, so this one's may not be real."]}, "run_times": {"this_property": ["Our DFT code, r²SCAN single point with Bader charges (28 atoms, 162 k-points, spin-polarised): 5.5 min on 4 vCPUs (Intel Xeon)."]}}